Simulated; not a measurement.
{"formula": "PbTiO3", "space_group": "P4mm", "property": "the band gap in LAK, TASK, mTASK or HLE17, semilocal stand-ins for a hybrid", "method": {"name": "a meta-GGA made for gaps, starting from the crystal as relaxed in r²SCAN", "program": "VASP 6.6.1", "settings": {"functional": "LAK"}, "run_in": "LAK", "in_general": "Each meta-GGA is self-consistent on the ground state's structure and magnetic order, without spin–orbit coupling. In our tests against measured gaps, mean errors for s–p semiconductors and wide-gap insulators were: TASK +0.1 and −0.5 eV, mTASK +0.4 and +0.5, LAK −0.2 and −2.4, HLE17 −0.3 and −1.7, and r²SCAN −0.6 and −2.5. All were low for oxides with empty d shells, and TASK averaged −0.7 in oxides and fluorides. VASP gives the levels, and our own scripts find the band edges. Any check in GPAW calls Libxc through a wrapper of our own for LAK and HLE17, and makes some of its PAW files afresh."}, "values": {"band_gap_in_LAK_in_eV": 2.32, "excess_of_the_least_direct_gap_over_the_band_gap_in_LAK_in_eV": 0.99}, "structure": {"cell": {"a": 3.842, "c": 4.486}, "sites": [["Pb", "1a", 0, 0, 0], ["Ti", "1b", 0.5, 0.5, 0.4515], ["O", "1b", 0.5, 0.5, 0.8397], ["O", "2c", 0.5, 0, 0.3486]], "relaxed_in": "r²SCAN", "starting_structure": "a measured one from the Crystallography Open Database"}, "notes_on_the_results": {"notes": ["Band gap in LAK, by VASP, on the structure that r²SCAN gave: 2.32 eV, indirect, from X to Z. The least direct gap is 3.31 eV, at a point near k = (0.05, 0.05, 0.5). Here k is in the reciprocal axes of the conventional cell.", "Band gap in r²SCAN itself, by our DFT code in the ground state: 2.15 eV, indirect, from X to Z."]}, "run_times": {"this_calculation": ["VASP, LAK ground state and band-edge search (5 atoms, 150 k-points): 77 s on 16 vCPUs (AMD EPYC)."]}}